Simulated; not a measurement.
{"formula": "Cu3ScTe3", "space_group": "R-3", "property": "relaxed structure and formation energy", "method": {"name": "r²SCAN", "program": "dft", "known_error": "On compounds other than oxides and halides in our tests, it missed measured formation enthalpies by 0.06 eV per atom and volumes by 1.6% on average. Its competing phases and elements may have used any of our builds. Put on one zero, their energies agreed within 0.13 meV per atom in nine of ten, but about one magnetic run in fifty ended in another state."}, "notes": ["A learned potential took the relaxation's first steps, and DFT finished it. No distortion of lower symmetry was looked for, except any that an order of spins or orbitals brings, so the crystal may be unstable against one.", "The values with spin–orbit coupling rest on a further run, with no atom moved. All the others leave it out.", "The hull is built from a list of measured and predicted phases of these elements, in the same method. Most of those were relaxed by a learned potential and then loosely by DFT, which in a few left the potential's cell as it was.", "In our tests the cohesive energies of 22 transition metals missed by 0.4 eV per atom on average, and a compound carries its elements' errors in proportion.", "The formation energy is relative to fcc Cu, hcp Sc (ferromagnetic in r²SCAN, unlike the real metal; the moments lower that metal by about 40 meV per Sc atom) and trigonal Te.", "Our list of phases has no other structure of this formula, so none was compared.", "r²SCAN puts Cu's and Ag's filled d levels too high, so such a compound's gap is typically 0.6 to 1.1 eV too narrow, and can close.", "With spin–orbit coupling a gap in r²SCAN is usually too narrow, so it needn't be nearer the real one than the gap without."], "caution": "Some of these results are doubtful; see the notes after them.", "values": {"formation_energy_eV_per_atom": -0.515, "energy_above_hull_meV_per_atom": 48, "cohesive_energy_eV_per_atom": 3.73, "band_gap_eV": 0.61, "gap_is_direct": false, "least_direct_gap_eV": 0.76, "density_g_per_cm3": 6.5, "volume_Å3_per_atom": 22.58, "magnetic_order": "none", "formation_energy_with_spin_orbit_eV_per_atom": -0.506, "band_gap_with_spin_orbit_eV": 0.4, "least_direct_gap_with_spin_orbit_eV": 0.55, "dimensions_of_bonding": 3, "is_polar": false, "nearest_neighbours_Å": {"Cu–Te": 2.58, "Sc–Te": 2.91}, "neighbours": {"Sc": "6 Te (3 at 2.91 and 3 at 3.00 Å) and 3 Cu at 3.35 Å [ScTe₆ octahedron, angles 86 to 97°]", "Cu": "4 Te at 2.58 to 2.76 Å, 3 Cu (2 at 2.69 and 1 at 3.24 Å) and 1 Sc at 3.35 Å [CuTe₄ tetrahedron, angles 99 to 117°]", "Te": "4 Cu at 2.58 to 2.76 Å and 2 Sc at 2.91 and 3.00 Å"}, "lowest_mixture_of_other_formulas": [{"formula": "Cu7Te4", "space_group": "P-3m1", "share_of_atoms": 0.589, "formation_energy_eV_per_atom": -0.081, "structure_is_from": "OQMD"}, {"formula": "Sc2Te3", "space_group": "Fddd", "share_of_atoms": 0.357, "formation_energy_eV_per_atom": -1.443, "structure_is_from": "the Materials Project"}, {"formula": "Cu", "share_of_atoms": 0.054}], "energy_above_that_mixture_meV_per_atom": 48}, "structure": {"cell": {"a": 7.267, "c": 20.733}, "sites": [["Sc", "6c", 0, 0, 0.1587], ["Cu", "18f", 0.0251, 0.3668, 0.6296], ["Te", "18f", 0.0103, 0.329, 0.4213]], "relaxed_in": "r²SCAN", "before_relaxation": {"source": "a guess, made by putting other elements into a known structure and scaling its cell", "space_group": "R-3", "cell": {"a": 7.18, "c": 20.099}, "sites": [["Sc", "6c", 0, 0, 0.1656], ["Cu", "18f", 0.0078, 0.3656, 0.6236], ["Te", "18f", 0.0027, 0.3144, 0.4179]]}}, "notes_on_the_results": {"notes": ["With a gap as narrow as this crystal's, r²SCAN can put the wrong valley lowest, as it does in Ge.", "Through its 6 Te, Sc shares edges with 3 Sc and 6 Cu, and corners with 12 Cu. Through its 4 Te, Cu shares edges with 2 Sc and 3 Cu, and corners with 4 Sc and 6 Cu (Cu–Te–Cu 95 to 112°).", "No moments survive from a start with parallel spins.", "The band gap is indirect, from Γ to a point near k = (0.47, 0.06, 0.37). The least direct gap lies at Γ. Here k is in the reciprocal axes of the conventional cell."]}, "run_times": {"relaxation_and_ground_state": ["The learned potential PET-MAD, first guess at the structure, which DFT may not use (14 atoms): 17 s on 4 vCPUs (AMD EPYC).", "r²SCAN single point, 4 runs (14 atoms): from 9 s (50 k-points) to 15 s (5×5×5 k-mesh) on 4 vCPUs (AMD EPYC), summing to 52 s.", "r²SCAN relaxation (14 atoms, 4×4×4 k-mesh, 5 steps): 12 s on 16 vCPUs (AMD EPYC).", "r²SCAN single point with band energies, 2 runs (14 atoms, 81 k-points): 9 s (bands at 31 k-points) and 12 s (bands at 89 k-points) on 16 vCPUs (AMD EPYC).", "r²SCAN single point with band energies (14 atoms, 81 k-points, bands at 19 k-points): 17 s on 4 vCPUs (AMD EPYC).", "r²SCAN+SOC single point with band energies, 2 runs (14 atoms, 50 k-points): 14 s (bands at 11 k-points) and 22 s (with a search for the band edges over many further k-points) on 16 vCPUs (AMD EPYC).", "Together these used 24 vCPU-minutes."]}}